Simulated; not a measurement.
{"formula": "La6Zn5Sb", "space_group": "Cmmm", "property": "electric field gradients and quadrupole couplings", "method": {"name": "r²SCAN", "program": "dft", "known_error": "In our tests on 74 crystals, 83 quadrupole couplings of various elements lay typically 10% from the measured ones, and within 25% four times in five, though small ones can be far off."}, "notes": ["The gradients are for atoms at rest. Vzz is the tensor's principal value of largest size. A coupling is the size of eQVzz/h, for the isotope's tabulated quadrupole moment Q (Stone, IAEA, INDC(NDS)-0833, 2021). A site's number counts its element's sites in the structure's order.", "Spin–orbit coupling is left out, which can move the gradients at and beside Sb. In our tests it moved some heavy elements' by next to nothing, and Bi's in Bi₂Se₃ by over half."], "caution": "Some of these results are doubtful; see the notes after them.", "values": {"sites": {"La1": {"Vzz_1e21_V_per_m2": 2.51, "asymmetry": 0.76, "isotope": "139La", "quadrupole_coupling_size_MHz": 12.5, "highest_NQR_line_MHz": 2.51}, "La2": {"Vzz_1e21_V_per_m2": -2.0, "asymmetry": 0.78, "isotope": "139La", "quadrupole_coupling_size_MHz": 9.95, "highest_NQR_line_MHz": 1.99}, "Zn1": {"Vzz_1e21_V_per_m2": 3.61, "asymmetry": 0.54, "isotope": "67Zn", "quadrupole_coupling_size_MHz": 10.6, "highest_NQR_line_MHz": 3.04}, "Zn2": {"Vzz_1e21_V_per_m2": -1.8, "asymmetry": 0.5, "isotope": "67Zn", "quadrupole_coupling_size_MHz": 5.32, "highest_NQR_line_MHz": 1.53}, "Zn3": {"Vzz_1e21_V_per_m2": -1.25, "asymmetry": 0.91, "isotope": "67Zn", "quadrupole_coupling_size_MHz": 3.69, "highest_NQR_line_MHz": 0.991}, "Sb": {"Vzz_1e21_V_per_m2": -5.39, "asymmetry": 0.49, "Vzz_axis": "along a", "isotope": "121Sb", "quadrupole_coupling_size_MHz": 70.7, "highest_NQR_line_MHz": 20.3}}}, "structure": {"cell": {"a": 5.351, "b": 16.225, "c": 7.567}, "sites": [["La", "4k", 0, 0, 0.2465], ["La", "8n", 0, 0.3314, 0.2387], ["Zn", "2b", 0.5, 0, 0], ["Zn", "4i", 0, 0.1633, 0], ["Zn", "4j", 0, 0.1816, 0.5], ["Sb", "2c", 0.5, 0, 0.5]], "relaxed_in": "r²SCAN", "starting_structure": "a calculated one from the Alexandria database"}, "ground_state": {"method": "r²SCAN", "program": "dft", "energy_above_hull_meV_per_atom": 53, "magnetic_order": "none"}, "notes_on_the_results": {"notes": ["By Löwdin's projections, Sb's p orbital along the axis of Vzz holds 1.29 electrons, and the two across it 1.26 each on average. These counts move charge from anions to cations, so they compare only between sites with like neighbours, and to about 0.03 electron. In our tests an imbalance of under 0.2 electron followed the gradient poorly.", "At La1, La2, Zn1, Zn2 and Zn3, a coarser mesh of k-points may change the gradient by up to a quarter, or by 0.04 × 10²¹ V/m² where it is small.", "Where the asymmetry is near 1, Vzz's sign and axis say little."]}, "run_times": {"this_property": ["r²SCAN single point with electric field gradients, 2 runs (12 atoms): 13 s (270 k-points) and 21 s (560 k-points) on 16 vCPUs (AMD EPYC).", "r²SCAN single point (12 atoms, 270 k-points): 17 s on 16 vCPUs (AMD EPYC).", "Together these used 14 vCPU-minutes."]}}